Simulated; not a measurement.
{"formula": "Sc3Ag2Al4", "space_group": "C2/m", "property": "optical response and colour of a metal", "method": {"name": "r²SCAN", "program": "dft", "known_error": "In our tests on 21 metals, its reflectance near 633 nm missed the measured one by 4 percentage points in the median, but by 19 to 28 in copper, TiN and AuAl₂, and in an earlier test by 38 in VN."}, "notes": ["The spectrum is that of independent particles, without local fields or spin–orbit coupling. The free electrons' damping isn't calculated, but taken as 0.1 eV. The transitions between bands are smeared by 0.1 eV, and their lifetimes, which would smooth peaks and dips, are left out.", "A reflectance is a flat surface's at normal incidence, and the colour is that of its mirror reflection in daylight. They and ε are means over polarisations. The film is free-standing and has that mean ε, and the sunlight is AM1.5G. The sphere is far smaller than the wavelength, and a value for a range is a mean over photon energy. The dip is the lowest clear local minimum from 390 to 750 nm, and its place is only rough.", "r²SCAN puts the filled d bands of Ag too high, so any transitions from them begin too low, in a true metal by some tenths of an eV.", "The lowest plasmon is taken as the first energy at which ε₁ rises through zero with an ε₂ under 2, or under 5 if that zero is sharp. The strongest peak of energy loss can lie far higher. Over 8 eV ε₁ often grazes zero, so the plasmon can be many eV wide, and another zero could have counted. Its energy hasn't been tested against measurement."], "structure": {"cell": {"a": 10.107, "b": 4.502, "c": 8.384, "beta": 118.16}, "sites": [["Sc", "2a", 0, 0, 0], ["Sc", "4i", 0.3353, 0, 0.3333], ["Ag", "4i", 0.3865, 0, 0.7199], ["Al", "4i", 0.0458, 0, 0.3786], ["Al", "4i", 0.2655, 0, 0.9313]], "relaxed_in": "r²SCAN", "starting_structure": "a calculated one from the Alexandria database"}, "values": {"unscreened_plasma_energy_of_free_electrons_eV": 3.63, "least_unscreened_plasma_energy_over_polarisations_eV": 3.14, "polarisation_of_plasmon_and_onset": "in the direction in which the crystal conducts best", "lowest_plasmon_eV": 13.34, "interband_onset_eV": null, "reflectance_percent": {"450 nm": 39, "550 nm": 48, "633 nm": 53, "650 nm": 54}, "permittivity_at_633_nm": {"ε1": -2.7, "ε2": 14}, "dip_in_reflectance": {"wavelength_nm": 440, "reflectance_percent": 38}, "interband_ε2": {"0.5 eV": 68, "0.75 eV": 54, "1 eV": 33, "1.25 eV": 27, "1.5 eV": 19, "2 eV": 13, "3 eV": 12, "5 eV": 10}, "plasmonic_quality_−ε1/ε2_at_633_nm": 0.2, "colour_CIELAB": {"L*": 75, "a*": 0, "b*": 10, "C*": 10}, "sunlight_absorbed_by_an_opaque_piece_percent": 43, "daylight_through_a_10_nm_film_percent": 35, "width_of_hyperbolic_range_eV": 0.0, "absorption_of_a_small_sphere_in_water_um2_per_um3": {"400 to 700 nm": 20, "700 to 1350 nm": 6.0}, "mean_interband_ε2_from_800_to_2500_nm": 39}, "ground_state": {"method": "r²SCAN", "program": "dft", "energy_above_hull_meV_per_atom": 25, "magnetic_order": "none"}, "notes_on_the_results": {"notes": ["The free electrons' plasma energy is 3.63 eV (4.0 nearly perpendicular to the bc plane, 3.7 at 4° from c and 3.1 along b). The plasmon is given for light polarised in the direction in which the crystal conducts best. That polarisation's ε₁ first rises through zero at 2.62 eV, but with an ε₂ of 7.9 that is too damped to count as a plasmon. The lowest zero that is sharp, or has little loss, is the plasmon at 13.34 eV.", "Up to 8 eV, the mean ε₂ of the transitions between bands has a local peak of 13 at 3.6 eV. For light polarised in the direction in which the crystal conducts best, the ε₂ of the transitions between bands is already over 1 at 0.3 eV, the lowest energy that is looked at, so no onset is given. A clear window, in which it stays under 1 just above the plasmon, is looked for only where the plasmon lies under 5 eV.", "At 633 nm, by axis, ε is −7.3 + 12i at 50° from a, −0.60 + 15i along b and −0.32 + 13i at 22° from c. Depending on the polarisation, the reflectance runs from 48 to 60%, a contrast of 13 points by the unrounded values.", "The absorption of a small sphere of it in water has no strong, clear peak between 0.5 and 5 eV, but rises to 53 μm² per μm³ by 5 eV. The sphere's plasmon needs ε₁ near −3.5 and a small ε₂.", "From 2.00 eV to 2.72 eV, ε₁ is negative for one polarisation and positive for another, and that is the widest of several such stretches. But to count as hyperbolic it has to be larger in size than ε₂ in both, and no such range is 0.05 eV wide. Within that stretch it comes nearest at 2.57 eV, where ε is −1.7 + 8.0i at 54° from a and 2.3 + 11i at 26° from c."]}, "run_times": {"this_property": ["r²SCAN single point with independent-particle optics (9 atoms, 400 k-points, 200-point k-mesh for the optics, 108 bands, k·p interpolation between the k-points): 1.7 min on 4 vCPUs (AMD EPYC)."]}}